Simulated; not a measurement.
{"formula": "Y2Au4Al", "space_group": "R-3m", "property": "electric field gradients and quadrupole couplings", "method": {"name": "r²SCAN", "program": "dft", "known_error": "These runs use's own PAW data, which differ from the ground state's."}, "notes": ["The gradients are for atoms at rest. Vzz is the tensor's principal value of largest size. A coupling is the size of eQVzz/h, for the isotope's tabulated quadrupole moment Q (Stone, IAEA, INDC(NDS)-0833, 2021). A site's number counts its element's sites in the structure's order.", "Spin–orbit coupling is left out, which can move the gradients at and beside Au. In our tests it moved some heavy elements' by next to nothing, and Bi's in Bi₂Se₃ by over half."], "caution": "Some of these results are doubtful; see the notes after them.", "values": {"sites": {"Y": {"Vzz_1e21_V_per_m2": 0.06, "asymmetry": 0.0}, "Au1": {"Vzz_1e21_V_per_m2": -10.6, "asymmetry": 0.0, "Vzz_axis": "along c (towards a neighbouring Au)", "isotope": "197Au", "quadrupole_coupling_size_MHz": 141, "highest_NQR_line_MHz": 70.4}, "Au2": {"Vzz_1e21_V_per_m2": 2.32, "asymmetry": 0.0, "Vzz_axis": "along c (towards a neighbouring Au)", "isotope": "197Au", "quadrupole_coupling_size_MHz": 30.7, "highest_NQR_line_MHz": 15.3}, "Al": {"Vzz_1e21_V_per_m2": 3.08, "asymmetry": 0.0, "isotope": "27Al", "quadrupole_coupling_size_MHz": 10.9, "highest_NQR_line_MHz": 3.28}}}, "structure": {"cell": {"a": 4.486, "c": 25.527}, "sites": [["Y", "6c", 0, 0, 0.425], ["Au", "6c", 0, 0, 0.1854], ["Au", "6c", 0, 0, 0.3035], ["Al", "3a", 0, 0, 0]], "relaxed_in": "r²SCAN", "starting_structure": "a calculated one from the Alexandria database"}, "ground_state": {"method": "r²SCAN", "program": "dft", "energy_above_hull_meV_per_atom": 76, "magnetic_order": "none"}, "notes_on_the_results": {"notes": ["By Löwdin's projections in the DFT code, Au1's d orbitals hold 9.67 electrons, and dxy + dx²−y² − (dxz + dyz)/2 − dz² is −0.03, with z along the axis of Vzz; Au2's d orbitals hold 9.58 electrons, and dxy + dx²−y² − (dxz + dyz)/2 − dz² is −0.03, with z along the axis of Vzz. These counts move charge from anions to cations, so they compare only between sites with like neighbours, and to about 0.03 electron. A positive imbalance makes Vzz more positive, but uneven p orbitals, which aren't counted, often outweigh it.", "The gradient at Au1 and Au2 is less sure than the known error says. Those of linear gold(I) were 11 to 38% too small, and those of square-planar gold(III) up to 1.9 mm/s off, most of all where the measured one is near zero.", "At Y and Al, a coarser mesh of k-points may change the gradient by up to a quarter, or by 0.04 × 10²¹ V/m² where it is small."]}, "run_times": {"this_property": ["r²SCAN single point with electric field gradients (7 atoms, 2,916 k-points): 2.5 min on 4 vCPUs (Intel Xeon).", "r²SCAN single point with electric field gradients on a coarser k-mesh as a check (7 atoms, 1,372 k-points): 49 s on 4 vCPUs (Intel Xeon).", "r²SCAN single point (7 atoms, 722 k-points): 49 s on 4 vCPUs (Intel Xeon).", "Together these used 17 vCPU-minutes."]}}